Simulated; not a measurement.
{"formula": "Mg30NiNbO32", "space_group": "P4/mmm", "property": "electric field gradients and quadrupole couplings", "method": {"name": "r²SCAN+U (U = 2.4 eV on Ni)", "program": "our DFT code", "known_error": "In our tests on 74 crystals, none a known magnet or with a U, 83 quadrupole couplings lay typically 10% from the measured ones, but small ones can be far off, and in four salts with nearly degenerate d orbitals Fe's Mössbauer splittings were mostly 1.6 to 3 times too large."}, "notes": ["The gradients are for atoms at rest. Vzz is the tensor's principal value of largest size. A coupling is the size of eQVzz/h, for the isotope's tabulated quadrupole moment Q (Stone, IAEA, INDC(NDS)-0833, 2021). A site's number counts its element's sites in the structure's order.", "The gradient at Ni is less sure than the known error says. In our repeats of gradients over 0.3 × 10²¹ V/m² that passed our other checks, our DFT code's and VASP's sizes differed by over a quarter at 17 of 48 sites of Ni and 12 of 44 of Ir, against 4% of all others.", "The gradients are those of the magnetic state, whose order, uneven filling of the orbitals or slight distortion can give a site a gradient or an asymmetry that the structure's symmetry forbids. Where it makes a site's atoms differ, the largest is given. An NQR line leaves out the hyperfine field of that order, which would split it.", "The remaining notes are on the crystal's structure and ground state.", "r²SCAN+U can choose the wrong magnetic order, or give one to a crystal that really has none."], "caution": "The crystal's structure or ground state is in some doubt; see the notes after the results.", "structure": {"cell": {"a": 8.444, "c": 8.445}, "sites": [["Mg", "1a", 0, 0, 0], ["Mg", "1c", 0.5, 0.5, 0], ["Mg", "2e", 0, 0.5, 0.5], ["Mg", "2f", 0, 0.5, 0], ["Mg", "4j", 0.2497, 0.2497, 0], ["Mg", "4k", 0.2474, 0.2474, 0.5], ["Mg", "8s", 0.2493, 0, 0.2504], ["Mg", "8t", 0.2479, 0.5, 0.2481], ["Ni", "1b", 0, 0, 0.5], ["Nb", "1d", 0.5, 0.5, 0.5], ["O", "2g", 0, 0, 0.2484], ["O", "2h", 0.5, 0.5, 0.2375], ["O", "4i", 0, 0.5, 0.2485], ["O", "4l", 0.2494, 0, 0], ["O", "4m", 0.2495, 0, 0.5], ["O", "4n", 0.2483, 0.5, 0], ["O", "4o", 0.2374, 0.5, 0.5], ["O", "8r", 0.25, 0.25, 0.2504]], "relaxed_in": "r²SCAN+U (U = 2.4 eV on Ni)", "starting_structure": "a calculated one from the Alexandria database"}, "values": {"sites": {"Mg1": {"Vzz_1e21_V_per_m2": 0.126, "asymmetry": 0.0, "isotope": "25Mg", "quadrupole_coupling_size_MHz": 0.604, "highest_NQR_line_MHz": 0.181}, "Mg2": {"Vzz_1e21_V_per_m2": -1.34, "asymmetry": 0.0, "isotope": "25Mg", "quadrupole_coupling_size_MHz": 6.44, "highest_NQR_line_MHz": 1.93}, "Mg3": {"Vzz_1e21_V_per_m2": -1.39, "asymmetry": 0.12, "isotope": "25Mg", "quadrupole_coupling_size_MHz": 6.7, "highest_NQR_line_MHz": 2.0}, "Mg4": {"Vzz_1e21_V_per_m2": 0.24, "asymmetry": 0.12, "isotope": "25Mg", "quadrupole_coupling_size_MHz": 1.16, "highest_NQR_line_MHz": 0.346}, "Mg5": {"Vzz_1e21_V_per_m2": 0.071, "asymmetry": 0.42, "isotope": "25Mg", "quadrupole_coupling_size_MHz": 0.342, "highest_NQR_line_MHz": 0.099}, "Mg6": {"Vzz_1e21_V_per_m2": 0.23, "asymmetry": 0.07, "isotope": "25Mg", "quadrupole_coupling_size_MHz": 1.13, "highest_NQR_line_MHz": 0.338}, "Mg7": {"Vzz_1e21_V_per_m2": 0.015, "asymmetry": 0.13, "isotope": "25Mg", "quadrupole_coupling_size_MHz": 0.071, "highest_NQR_line_MHz": 0.021}, "Mg8": {"Vzz_1e21_V_per_m2": 0.17, "asymmetry": 0.56, "isotope": "25Mg", "quadrupole_coupling_size_MHz": 0.817, "highest_NQR_line_MHz": 0.233}, "Ni": {"Vzz_1e21_V_per_m2": 0.54, "asymmetry": 0.0, "isotope": "61Ni", "quadrupole_coupling_size_MHz": 2.11, "highest_NQR_line_MHz": 1.06}, "Nb": {"Vzz_1e21_V_per_m2": -0.118, "asymmetry": 0.0, "Vzz_axis": "along c (towards a neighbouring O)", "isotope": "93Nb", "quadrupole_coupling_size_MHz": 0.913, "highest_NQR_line_MHz": 0.152}, "O1": {"Vzz_1e21_V_per_m2": 2.28, "asymmetry": 0.0, "isotope": "17O", "quadrupole_coupling_size_MHz": 1.41, "highest_NQR_line_MHz": 0.423}, "O2": {"Vzz_1e21_V_per_m2": 0.9, "asymmetry": 0.0, "isotope": "17O", "quadrupole_coupling_size_MHz": 0.559, "highest_NQR_line_MHz": 0.168}, "O3": {"Vzz_1e21_V_per_m2": 0.31, "asymmetry": 0.0, "isotope": "17O", "quadrupole_coupling_size_MHz": 0.19, "highest_NQR_line_MHz": 0.057}, "O4": {"Vzz_1e21_V_per_m2": -0.098, "asymmetry": 0.49, "isotope": "17O", "quadrupole_coupling_size_MHz": 0.06, "highest_NQR_line_MHz": 0.017}, "O5": {"Vzz_1e21_V_per_m2": 2.33, "asymmetry": 0.18, "isotope": "17O", "quadrupole_coupling_size_MHz": 1.44, "highest_NQR_line_MHz": 0.43}, "O6": {"Vzz_1e21_V_per_m2": 0.3, "asymmetry": 0.26, "isotope": "17O", "quadrupole_coupling_size_MHz": 0.188, "highest_NQR_line_MHz": 0.056}, "O7": {"Vzz_1e21_V_per_m2": 0.93, "asymmetry": 0.07, "isotope": "17O", "quadrupole_coupling_size_MHz": 0.574, "highest_NQR_line_MHz": 0.172}, "O8": {"Vzz_1e21_V_per_m2": 0.1, "asymmetry": 0.65, "isotope": "17O", "quadrupole_coupling_size_MHz": 0.062, "highest_NQR_line_MHz": 0.017}}}, "ground_state": {"method": "r²SCAN+U", "program": "our DFT code", "energy_above_hull_meV_per_atom": 74, "magnetic_order": "ferrimagnetic", "kind_of_order_is_decided_in_this_method": false}, "notes_on_the_results": {"notes": ["By Löwdin's projections, Nb's d orbitals hold 4.20 electrons, and dxy + dx²−y² − (dxz + dyz)/2 − dz² is 0.00, with z along the axis of Vzz. These counts move charge from anions to cations, so they compare only between sites with like neighbours, and to about 0.03 electron. A positive imbalance makes Vzz more positive, but uneven p orbitals, which aren't counted, often outweigh it.", "The remaining notes are on the crystal's structure and ground state.", "The lowest calculated mixture of competing phases rests on the fitted energy of Ni, with which that metal's compounds are usually off by 0.1 eV for each of its atoms, and seldom by over 0.3. Alloys and other metal-rich compounds of Ni are left out in r²SCAN+U, and one of them might lower the mixture.", "The magnetic order is undecided, since the lowest states are too close to rank with confidence.", "The crystal has moments on Nb, which has no U, and in our tests on such compounds the gap in r²SCAN+U was typically a third of HSE06's."]}, "run_times": {"this_property": ["Our DFT code, r²SCAN+U single point with electric field gradients (64 atoms, 150 k-points, spin-polarised): 2.5 min on 16 vCPUs (Intel Xeon).", "Our DFT code, r²SCAN+U single point (64 atoms, 150 k-points, spin-polarised): 3.8 min on 16 vCPUs (Intel Xeon).", "Together these used 1.7 vCPU-hours."]}}